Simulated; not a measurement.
{"material": "amorphous SiO₂/largely crystalline HfO₂ with an oxide layer of 50% W and 50% Zr", "family": "dipole layers between amorphous silica and largely crystalline hafnia", "design": {"dopant": "W", "codopant": "Zr", "share": 50}, "added_cations_1e14_per_cm2": {"W": 3.63, "Zr": 3.63}, "method": "Learned potentials made this structure. NEP89 quenched the two films, and PET-MAD relaxed them, and then, with every mass set to 25 u, melted the middle of the stack at 5000 K, held it at 3200 K for 4.5 ps, cooled it to 1400 K in 9 ps and then to 100 K, and relaxed it. r²SCAN at 500 eV (PAW, Γ point, dipole correction) then relaxed it for up to 12 steps, towards 0.12 eV/Å. Atoms tagged 0 stayed where the potentials put them, and those tagged 2 moved as one body. The undoped stacks' and crystalline oxides' values were calculated beforehand in the DFT code, with the same PAW files. A threshold shift is the vacuum step of a blank, which is the same stack with a layer of HfO₂, less this stack's.", "check_against_measurements": "This method missed its check: for six elements, differences between mean shifts were 0.32 V off, where 0.25 was allowed and predicting no change gives 0.44. That supports a large change's direction, and not its size. The other quantities are unchecked. No measured shift was compared for W. No measured shift was compared for Zr.", "limits": "There is no silicon channel, gate metal or fixed charge, and the layer was put at the interface by hand. The potentials have no explicit long-range electrostatics. PET-MAD's energies favour large dipoles more than r²SCAN's do, so it probably exaggerates differences between layers. The slab's free faces can set its gap. The melt's height is fixed by an assumed volume for each oxide, which the added thickness mostly repeats.", "note": "This is one small glass. Its step scatters from glass to glass by 0.6 to 1.2 V, depending on the layer, so only the mean of many is a prediction. A state's shares are as the DFT code divides it among the atoms, and another division would give other shares.", "zero_of_the_shifts": "The blank only adds HfO₂ to HfO₂, which should shift nothing, yet its vacuum step lies 0.26 ± 0.05 V from that of the stack with no layer, for an unknown cause. So the zero of these shifts is unsure by about that much, and those from the blank were mostly more negative than the measured ones. This layer's mean shift is negative from the blank and positive from the stack with no layer, so the calculation doesn't show which way it moves a threshold.", "threshold_shift_of_all_cells_V": {"mean": -0.053, "standard_error": 0.065, "cells": 128, "mean_from_the_stack_with_no_layer": 0.211}, "r2SCAN": {"vacuum_step_hafnia_less_silica_eV": -2.688, "slab_gap_eV": 3.274, "highest_filled_state_shares": {"O": 0.96, "Si": 0.03, "Hf": 0.0, "Zr": 0.0, "W": 0.0}, "lowest_empty_state_shares": {"O": 0.4, "Si": 0.0, "Hf": 0.13, "Zr": 0.04, "W": 0.42}, "threshold_shift_V": 1.458, "largest_force_left_eV_per_angstrom": 0.104, "dopants": {"W": {"effective_coordination_number": 4.12, "oxygen_bond_angstrom": 1.809, "share_of_its_oxygens_on_Si": 0.11, "share_of_its_oxygens_on_Hf": 0.5}, "Zr": {"effective_coordination_number": 4.61, "oxygen_bond_angstrom": 2.053, "share_of_its_oxygens_on_Si": 0.28, "share_of_its_oxygens_on_Hf": 0.56}}, "Si_O_Si_bridges": 44, "oxygens_on_one_Si": 8, "O_O_bonds": 0}, "structure_from_the_learned_potentials": {"cell_angstrom": [10.5, 10.5, 30.0], "elements": "O Si O O Si Si O O O O O Si O Si O Si O O Si O O O O Si Si O Si O Si O Si O O O Si Si O O Si O O O Si O Si O Si Si Si O O O Si Si O O O Si O O O O O O O Si O O O O O O O O O Hf Hf O O O O O O O O Hf O O O O O O O Hf O O O O O O Hf Hf O O O O Hf O Hf Hf O O O Hf Hf O O O O Hf O O O Hf O Hf O O O Hf Hf Hf O Hf O Hf O Hf Hf Hf Hf O O Hf Zr O O O O O O W Zr O O Zr O O O O Zr W W O O O O O O O W O", "tags": "1000001100100110001011011011110010101011100100010011000011100010000010102122111222221221122212122111122111111221111212211121222222222211112211111111111111111111111111111111", "positions_angstrom": [[8.376, 9.382, 9.61], [5.124, 1.172, 6.208], [5.323, 3.706, 8.546], [8.865, 1.651, 5.91], [7.66, 2.62, 6.429], [10.136, 1.412, 6.881], [7.674, 0.711, 12.043], [3.589, 0.571, 10.309], [8.237, 4.099, 6.177], [4.528, 6.225, 8.552], [9.755, 5.913, 12.431], [8.641, 9.618, 8.037], [7.549, 8.554, 5.186], [3.426, 1.057, 11.853], [3.123, 2.632, 11.86], [0.167, 6.698, 8.572], [8.772, 8.165, 7.335], [3.753, 8.69, 9.013], [2.861, 9.974, 9.385], [9.89, 0.076, 7.759], [1.698, 4.848, 12.001], [4.949, 0.919, 12.467], [0.75, 8.021, 7.775], [9.359, 5.586, 10.863], [1.221, 9.473, 11.804], [2.434, 0.303, 8.071], [7.14, 8.737, 10.477], [7.74, 5.552, 11.041], [2.343, 3.749, 10.998], [3.34, 4.462, 9.964], [5.025, 7.752, 8.596], [9.002, 6.321, 5.367], [6.16, 1.938, 10.298], [10.246, 2.674, 7.909], [9.285, 0.787, 11.849], [6.013, 2.256, 8.742], [10.161, 9.923, 11.784], [3.163, 4.462, 7.148], [10.311, 2.823, 9.59], [0.319, 0.844, 15.64], [5.998, 9.855, 10.679], [3.552, 1.296, 5.827], [1.809, 5.321, 6.846], [2.414, 2.319, 14.28], [9.44, 5.14, 6.395], [1.423, 5.681, 8.399], [2.34, 0.419, 6.462], [9.46, 0.553, 14.774], [8.935, 7.883, 5.727], [7.305, 10.165, 7.313], [1.627, 9.36, 10.235], [8.966, 9.505, 14.931], [4.047, 4.688, 8.54], [1.264, 8.144, 6.226], [5.156, 1.198, 7.845], [0.493, 4.634, 6.126], [6.308, 7.679, 9.584], [6.184, 0.766, 11.415], [9.594, 1.672, 10.514], [9.471, 5.82, 7.873], [0.996, 1.225, 6.056], [10.416, 8.448, 5.323], [9.7, 4.222, 10.094], [2.024, 6.709, 5.98], [6.22, 2.295, 5.717], [6.49, 9.203, 6.265], [7.465, 2.416, 8.034], [5.609, 8.139, 7.12], [10.111, 6.835, 10.075], [2.268, 9.375, 5.939], [1.348, 2.866, 10.046], [5.518, 10.246, 5.53], [4.445, 5.082, 24.764], [0.363, 5.105, 21.031], [6.93, 10.331, 22.997], [8.404, 3.331, 24.383], [6.49, 3.575, 19.977], [5.814, 8.501, 21.031], [1.706, 8.435, 16.738], [1.68, 3.328, 22.998], [4.447, 8.58, 24.761], [6.927, 3.332, 23.001], [9.652, 3.34, 22.796], [4.448, 1.581, 24.761], [4.55, 0.153, 19.856], [5.815, 5.082, 23.291], [4.405, 10.333, 22.804], [5.805, 5.091, 21.208], [3.969, 8.509, 15.083], [1.68, 6.828, 23.0], [2.005, 1.576, 24.811], [9.7, 1.583, 24.75], [8.516, 3.099, 20.329], [0.566, 5.078, 23.283], [5.533, 6.632, 13.395], [7.259, 8.582, 24.812], [2.004, 5.076, 24.813], [10.309, 1.018, 20.502], [0.719, 8.767, 21.209], [6.581, 2.184, 18.399], [10.176, 9.6, 19.625], [0.569, 8.577, 23.28], [4.401, 6.833, 22.805], [4.694, 6.276, 18.8], [6.451, 1.697, 21.156], [9.735, 9.088, 17.669], [3.076, 10.177, 20.943], [8.182, 1.318, 15.474], [7.97, 8.785, 16.531], [0.57, 1.577, 23.28], [7.26, 1.58, 24.811], [0.132, 3.482, 15.334], [10.334, 7.469, 19.39], [6.269, 9.765, 19.343], [3.097, 3.373, 20.918], [2.005, 8.579, 24.811], [10.132, 4.98, 17.865], [6.929, 6.831, 23.001], [1.682, 10.328, 22.995], [9.26, 4.971, 15.81], [3.016, 5.447, 20.839], [1.833, 9.993, 19.054], [9.698, 5.083, 24.757], [8.478, 1.261, 21.245], [9.7, 8.58, 24.752], [8.406, 6.829, 24.384], [4.4, 3.336, 22.806], [9.652, 6.832, 22.796], [7.258, 5.081, 24.814], [3.15, 3.327, 24.39], [8.406, 10.329, 24.381], [5.817, 1.58, 23.29], [9.655, 10.332, 22.796], [3.152, 10.327, 24.387], [3.019, 6.125, 14.286], [6.333, 6.355, 17.572], [4.406, 3.518, 19.432], [1.411, 6.84, 20.522], [3.152, 6.827, 24.39], [5.818, 8.581, 23.289], [0.171, 7.116, 17.419], [9.482, 2.063, 18.04], [6.839, 8.079, 18.44], [4.715, 6.803, 20.714], [3.22, 4.826, 18.17], [8.178, 10.107, 20.125], [0.317, 6.262, 15.326], [2.243, 0.099, 12.466], [7.666, 8.197, 11.894], [7.841, 3.618, 16.539], [6.394, 7.582, 15.844], [2.7, 9.738, 17.435], [10.284, 3.864, 19.469], [2.646, 0.851, 16.671], [8.666, 6.796, 16.847], [1.147, 6.257, 13.332], [1.351, 8.068, 12.608], [4.626, 5.72, 16.43], [9.712, 1.291, 13.349], [3.101, 8.081, 20.672], [7.484, 6.427, 12.78], [4.534, 6.896, 14.897], [7.93, 1.949, 17.212], [2.498, 1.536, 21.279], [8.019, 5.462, 14.428], [4.331, 9.221, 17.77], [1.882, 6.294, 18.492], [7.264, 10.469, 17.498], [1.777, 3.517, 19.356], [7.097, 4.936, 18.692], [1.525, 2.363, 15.701], [2.484, 3.573, 16.754]]}, "structure_after_r2SCAN": {"cell_angstrom": [10.5, 10.5, 30.0], "elements": "O Si O O Si Si O O O O O Si O Si O Si O O Si O O O O Si Si O Si O Si O Si O O O Si Si O O Si O O O Si O Si O Si Si Si O O O Si Si O O O Si O O O O O O O Si O O O O O O O O O Hf Hf O O O O O O O O Hf O O O O O O O Hf O O O O O O Hf Hf O O O O Hf O Hf Hf O O O Hf Hf O O O O Hf O O O Hf O Hf O O O Hf Hf Hf O Hf O Hf O Hf Hf Hf Hf O O Hf Zr O O O O O O W Zr O O Zr O O O O Zr W W O O O O O O O W O", "tags": "1000001100100110001011011011110010101011100100010011000011100010000010102122111222221221122212122111122111111221111212211121222222222211112211111111111111111111111111111111", "positions_angstrom": [[8.399, 9.402, 9.613], [5.124, 1.172, 6.208], [5.323, 3.706, 8.546], [8.865, 1.651, 5.91], [7.66, 2.62, 6.429], [10.136, 1.412, 6.881], [7.698, 0.78, 12.077], [3.629, 0.576, 10.3], [8.237, 4.099, 6.177], [4.528, 6.225, 8.552], [9.684, 5.919, 12.414], [8.641, 9.618, 8.037], [7.549, 8.554, 5.186], [3.468, 1.094, 11.827], [3.182, 2.67, 11.828], [0.167, 6.698, 8.572], [8.772, 8.165, 7.335], [3.753, 8.69, 9.013], [2.876, 9.988, 9.379], [9.89, 0.076, 7.759], [1.694, 4.894, 11.977], [4.977, 0.957, 12.473], [0.75, 8.021, 7.775], [9.338, 5.603, 10.833], [1.227, 9.577, 11.805], [2.434, 0.303, 8.071], [7.149, 8.791, 10.455], [7.715, 5.587, 10.922], [2.341, 3.772, 10.996], [3.324, 4.481, 9.953], [5.025, 7.752, 8.596], [9.002, 6.321, 5.367], [6.176, 1.981, 10.308], [10.246, 2.674, 7.909], [9.297, 0.917, 11.812], [6.013, 2.256, 8.742], [10.185, 10.065, 11.853], [3.163, 4.462, 7.148], [10.316, 2.844, 9.566], [0.269, 1.301, 15.574], [6.03, 9.918, 10.679], [3.552, 1.296, 5.827], [1.809, 5.321, 6.846], [2.259, 2.88, 14.126], [9.44, 5.14, 6.395], [1.423, 5.681, 8.399], [2.34, 0.419, 6.462], [9.436, 1.02, 14.665], [8.935, 7.883, 5.727], [7.305, 10.165, 7.313], [1.622, 9.436, 10.242], [8.87, 10.0, 14.779], [4.047, 4.688, 8.54], [1.264, 8.144, 6.226], [5.156, 1.198, 7.845], [0.493, 4.634, 6.126], [6.292, 7.718, 9.61], [6.218, 0.819, 11.428], [9.539, 1.686, 10.412], [9.471, 5.82, 7.873], [0.996, 1.225, 6.056], [10.416, 8.448, 5.323], [9.724, 4.24, 10.094], [2.024, 6.709, 5.98], [6.22, 2.295, 5.717], [6.49, 9.203, 6.265], [7.465, 2.416, 8.034], [5.609, 8.139, 7.12], [10.118, 6.852, 10.075], [2.268, 9.375, 5.939], [1.336, 2.854, 10.09], [5.518, 10.246, 5.53], [4.307, 5.694, 24.548], [0.224, 5.702, 20.842], [6.791, 10.943, 22.78], [8.266, 3.944, 24.167], [6.354, 4.106, 19.82], [5.653, 9.113, 20.782], [1.584, 8.992, 16.519], [1.542, 3.94, 22.781], [4.309, 9.192, 24.544], [6.788, 3.945, 22.785], [9.514, 3.952, 22.58], [4.31, 2.193, 24.545], [4.371, 0.755, 19.604], [5.676, 5.694, 23.075], [4.267, 10.946, 22.588], [5.673, 5.691, 21.006], [3.837, 8.821, 14.807], [1.542, 7.44, 22.784], [1.867, 2.188, 24.595], [9.561, 2.196, 24.533], [8.372, 3.599, 20.179], [0.428, 5.691, 23.066], [5.376, 6.897, 13.177], [7.121, 9.195, 24.596], [1.866, 5.688, 24.596], [10.144, 1.535, 20.26], [0.538, 9.342, 20.989], [6.485, 2.568, 18.355], [10.025, 10.128, 19.36], [0.431, 9.19, 23.064], [4.263, 7.446, 22.589], [4.599, 6.836, 18.608], [6.292, 2.253, 21.008], [9.561, 9.583, 17.426], [2.946, 10.768, 20.729], [8.196, 1.883, 15.291], [7.8, 9.256, 16.286], [0.432, 2.19, 23.064], [7.122, 2.193, 24.595], [-0.001, 3.932, 15.224], [10.214, 8.019, 19.152], [6.075, 10.34, 19.013], [2.937, 3.944, 20.72], [1.867, 9.192, 24.595], [9.967, 5.476, 17.738], [6.79, 7.443, 22.785], [1.544, 10.941, 22.778], [9.12, 5.385, 15.722], [2.884, 6.029, 20.591], [1.684, 10.546, 18.826], [9.56, 5.696, 24.541], [8.316, 1.717, 21.003], [9.562, 9.192, 24.536], [8.267, 7.442, 24.168], [4.262, 3.949, 22.59], [9.514, 7.444, 22.579], [7.12, 5.693, 24.598], [3.012, 3.939, 24.174], [8.268, 10.942, 24.165], [5.679, 2.193, 23.073], [9.517, 10.944, 22.579], [3.014, 10.94, 24.171], [2.92, 6.348, 14.247], [6.25, 6.832, 17.385], [4.278, 4.068, 19.259], [1.274, 7.415, 20.295], [3.014, 7.44, 24.174], [5.68, 9.194, 23.073], [0.043, 7.634, 17.181], [9.298, 2.578, 17.848], [6.694, 8.618, 18.188], [4.581, 7.401, 20.498], [3.132, 5.39, 17.985], [8.004, 10.635, 19.821], [0.189, 6.648, 15.23], [2.276, 0.172, 12.476], [7.691, 8.264, 11.878], [7.554, 4.113, 16.425], [6.258, 7.982, 15.61], [2.592, 10.264, 17.242], [10.122, 4.393, 19.344], [2.643, 1.364, 16.456], [8.522, 7.268, 16.663], [1.074, 6.345, 13.253], [1.322, 8.145, 12.562], [4.561, 6.106, 16.303], [9.764, 1.643, 13.201], [2.946, 8.673, 20.456], [7.317, 6.492, 12.619], [4.439, 7.219, 14.705], [7.754, 2.44, 17.026], [2.314, 2.112, 21.094], [7.82, 5.778, 14.372], [4.217, 9.708, 17.591], [1.761, 6.841, 18.262], [7.05, 10.973, 17.16], [1.617, 4.067, 19.208], [7.001, 5.436, 18.552], [1.433, 2.856, 15.581], [2.375, 4.063, 16.63]]}, "run_times": ["melt and quench of 2 cells with the learned potential PET-MAD, 64 runs (172 atoms): 2,809 to 6,011 s each on 4 vCPUs (AMD EPYC, Intel Xeon).", "r²SCAN relaxation, 128 runs (172 atoms): 131 to 934 s each on 16 vCPUs (AMD EPYC, Intel Xeon).", "HSE06 single point, 4 runs (172 atoms): 763 to 1,164 s each on 16 vCPUs (Intel Xeon)."]}